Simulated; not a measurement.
{"formula": "HgPaCl4", "space_group": "Imma", "property": "Bader charges", "method": {"name": "r²SCAN+rVV10, with Bader's analysis of the density", "program": "our DFT code", "known_error": "In our tests on over 100 crystals, our DFT code's and VASP's mean charges of an element differed by 0.01 e in the median, and by about 0.3 e at most, in perchlorates, where our DFT code's match a calculation with all the electrons."}, "notes": ["Sites are numbered by element in the order of the structure's list, and are given only where an element's atoms differ by 0.05 e or more.", "A Bader charge is not an oxidation state: in a salt it's usually smaller, and in an alloy it also counts how the atoms share the space.", "Our own script averages the atoms' charges, and gives any maximum of the density on a bond between two like atoms of a non-metal or metalloid to those atoms.", "The values leave out spin–orbit coupling.", "The remaining notes are on the crystal's structure and ground state.", "Few compounds of Pa have been made, so a missing competing phase is likelier than usual.", "A partly filled 5f shell has several states in r²SCAN, and a calculation can end in one that is up to 0.1 eV per atom above the lowest, with another gap and another ranking of the magnetic orders.", "r²SCAN puts the filled 5f levels of protactinium too high and the empty ones too low, so the real gap may be much wider than r²SCAN's, as it was by 1.5 to 2 eV in our tests of three dioxides.", "With spin–orbit coupling a gap in r²SCAN+rVV10 is usually too narrow, so it needn't be nearer the real one than the gap without.", "r²SCAN+rVV10 can choose the wrong magnetic order, or give one to a crystal that really has none."], "caution": "The crystal's structure or ground state is in some doubt; see the notes after the results.", "structure": {"cell": {"a": 7.54, "b": 17.322, "c": 6.196}, "sites": [["Hg", "4e", 0, 0.25, 0.2683], ["Pa", "4a", 0, 0, 0], ["Cl", "8g", 0.25, 0.0709, 0.25], ["Cl", "8h", 0, 0.1168, 0.7537]], "relaxed_in": "r²SCAN+rVV10", "starting_structure": "a calculated one from the Alexandria database"}, "values": {"mean_charges_e": {"Hg": 0.03, "Pa": 2.49, "Cl": -0.63}, "charges_of_unlike_sites_e": {"Cl1": -0.66, "Cl2": -0.6}, "mean_basin_volumes_Å3": {"Hg": 43.9, "Pa": 19.8, "Cl": 32.1}}, "ground_state": {"method": "r²SCAN+rVV10", "program": "our DFT code", "energy_above_hull_meV_per_atom": 161, "magnetic_order": "ferromagnetic", "kind_of_order_is_decided_in_this_method": false}, "notes_on_the_results": {"notes": ["The basins leave out 5% of the cell, where the density is under 0.001 electrons per bohr³.", "The remaining notes are on the crystal's structure and ground state.", "The crystal's relaxation began in space group C2/c with 12 atoms in the primitive cell, and ended within 0.03 Å of the higher symmetry of space group Imma.", "The crystal's strongest bonds, judged by their lengths, formed layers before its relaxation, and now form a three-dimensional network.", "The ground state's moments on protactinium are the spins alone, without the orbital moments that spin–orbit coupling brings. The real moments on protactinium, and their order, may be quite different, or they may vanish.", "The magnetic order is undecided, since the lowest states are too close to rank with confidence."]}, "run_times": {"this_property": ["Our DFT code, r²SCAN+rVV10 single point with Bader charges (12 atoms, 100 k-points, spin-polarised): 63 s on 16 vCPUs (Intel Xeon)."]}}